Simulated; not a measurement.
{"formula": "Rb2LiNpCl6", "space_group": "Fm-3m", "property": "effective masses", "method": {"name": "r²SCAN+rVV10 without spin–orbit coupling or phonons, as the bare bands' conductivity masses, averaged over each edge's carriers at 300 K", "program": "The DFT code and BoltzTraP2 26.3.1"}, "notes": ["The distance to the next band is the least at one k-point, among the states within 0.1 eV of the edge.", "The masses are averaged over magnetic domains.", "A density-of-states mass is that of one band with both spins which would hold as many carriers.", "The moments are held in their order, which a real crystal may have lost at 300 K. Another order, even of nearly the same energy, can halve or double a heavy mass.", "Values are capped at 50 mₑ. A heavier mass is only rough, and the interpolation's noise can make it far too light.", "In reality an actinide's 5f bands are much changed by spin–orbit coupling and by correlation, which are left out, so the figures for any edge that is made of them are only a rough guide.", "The remaining notes are on the crystal's structure and ground state.", "A partly filled 5f shell has several states in r²SCAN, and a calculation can end in one that is up to 0.1 eV per atom above the lowest, with another gap and another ranking of the magnetic orders.", "The ground state's moments on neptunium are the spins alone, without the orbital moments that spin–orbit coupling brings. The real moments on neptunium, and their order, may be quite different, or they may vanish.", "r²SCAN puts the filled 5f levels of neptunium too high and the empty ones too low, so the real gap may be much wider than r²SCAN's, as it was by 1.5 to 2 eV in our tests of three dioxides.", "With spin–orbit coupling a gap in r²SCAN+rVV10 is usually too narrow, so it needn't be nearer the real one than the gap without.", "r²SCAN+rVV10 can choose the wrong magnetic order, or give one to a crystal that really has none."], "caution": "Some of these results are doubtful; see the notes after them.", "structure": {"cell": {"a": 10.434}, "sites": [["Rb", "8c", 0.25, 0.25, 0.25], ["Li", "4a", 0, 0, 0], ["Np", "4b", 0.5, 0.5, 0.5], ["Cl", "24e", 0.2406, 0, 0]], "relaxed_in": "r²SCAN+rVV10", "starting_structure": "a calculated one from the Alexandria database"}, "values": {"electron_mass_mₑ": "over 50", "electron_density_of_states_mass_mₑ": 14, "effective_density_of_conduction_states_at_300_K_per_cm3": 1.4e+21, "conduction_bottom_at": "L", "distance_to_the_next_conduction_band_of_its_spin_eV": 0.05, "distance_to_the_conduction_bottom_of_the_other_spin_eV": 0.74, "hole_mass_mₑ": 16, "hole_density_of_states_mass_mₑ": 12, "effective_density_of_valence_states_at_300_K_per_cm3": 1.1e+21, "valence_top_at": "L", "distance_to_the_next_valence_band_of_its_spin_eV": 0.08, "distance_to_the_valence_top_of_the_other_spin_eV": 2.87}, "ground_state": {"method": "r²SCAN+rVV10", "program": "dft", "energy_above_hull_meV_per_atom": 56, "magnetic_order": "ferromagnetic", "kind_of_order_is_decided_in_this_method": false}, "notes_on_the_results": {"notes": ["Electrons, whose edge lies at L: 100 mₑ in all directions. Their density-of-states mass, that of one band with both spins which would hold as many carriers as all their valleys do, is 14.3 mₑ. At the edge's own wavevector, the next band of its spin lies 0.23 eV higher. Among the states within 0.1 eV of the edge, that vertical distance falls to about 0.05 eV. The other spin's edge lies about 0.74 eV higher.", "The gap of these bands, 1.82 eV, is well under HSE06's, 3.71, so their edges may be other states than the real ones, or have other shapes.", "The remaining notes are on the crystal's structure and ground state.", "The magnetic order is undecided, since the lowest states are too close to rank with confidence.", "A distortion to a lower symmetry strains the crystal by up to 1.1% and shifts atoms by up to 0.04 Å, which is averaged out in the structure that is given."], "on_the_method": {"known_error": "We have no test on magnets or on bands as narrow as its electrons' and holes', whose masses depend strongly on the functional, and whose real carriers often hop as small polarons."}}, "run_times": {"this_property": ["r²SCAN+rVV10 single point with band energies, 4 runs (10 atoms, 5×5×5 k-mesh, spin-polarised): from 18 s (bands at 32 k-points) to 66 s (bands at 320 k-points) on 16 vCPUs, summing to 2.8 min.", "BoltzTraP2, band interpolation and Boltzmann transport (10 atoms, 7 bands, 136 irreducible k-points): 3 s on 4 vCPUs (AMD EPYC).", "Together these used 44 vCPU-minutes."]}}